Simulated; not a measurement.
{"material": "amorphous SiO₂/largely crystalline HfO₂ with an oxide layer of 50% Al and 50% Sn", "family": "dipole layers between amorphous silica and largely crystalline hafnia", "design": {"dopant": "Al", "codopant": "Sn", "share": 50}, "added_cations_1e14_per_cm2": {"Al": 3.63, "Sn": 3.63}, "method": "Learned potentials made this structure. NEP89 quenched the two films, and PET-MAD relaxed them, and then, with every mass set to 25 u, melted the middle of the stack at 5000 K, held it at 3200 K for 4.5 ps, cooled it to 1400 K in 9 ps and then to 100 K, and relaxed it. r²SCAN at 500 eV (PAW, Γ point, dipole correction) then relaxed it for up to 12 steps, towards 0.12 eV/Å. Atoms tagged 0 stayed where the potentials put them, and those tagged 2 moved as one body. The undoped stacks' and crystalline oxides' values were calculated beforehand in the DFT code, with the same PAW files. A threshold shift is the vacuum step of a blank, which is the same stack with a layer of HfO₂, less this stack's.", "check_against_measurements": "This method missed its check: for six elements, differences between mean shifts were 0.32 V off, where 0.25 was allowed and predicting no change gives 0.44. That supports a large change's direction, and not its size. The other quantities are unchecked. Measured with Al alone, in other stacks: +40 mV for each 10¹⁴/cm² (Suarez-Segovia et al., IEEE Electron Device Letters), and +0.12 V for 0.56 nm of its oxide (Zheng et al., IEEE Transactions on Electron Devices, 2022). No measured shift was compared for Sn.", "limits": "There is no silicon channel, gate metal or fixed charge, and the layer was put at the interface by hand. The potentials have no explicit long-range electrostatics. PET-MAD's energies favour large dipoles more than r²SCAN's do, so it probably exaggerates differences between layers. The slab's free faces can set its gap. The melt's height is fixed by an assumed volume for each oxide, which the added thickness mostly repeats.", "note": "This is one small glass. Its step scatters from glass to glass by 0.6 to 1.2 V, depending on the layer, so only the mean of many is a prediction. A state's shares are as the DFT code divides it among the atoms, and another division would give other shares.", "zero_of_the_shifts": "The blank only adds HfO₂ to HfO₂, which should shift nothing, yet its vacuum step lies 0.26 ± 0.05 V from that of the stack with no layer, for an unknown cause. So the zero of these shifts is unsure by about that much, and those from the blank were mostly more negative than the measured ones.", "threshold_shift_of_all_cells_V": {"mean": 0.034, "standard_error": 0.079, "cells": 118, "mean_from_the_stack_with_no_layer": 0.298}, "r2SCAN": {"vacuum_step_hafnia_less_silica_eV": -0.842, "slab_gap_eV": 2.579, "highest_filled_state_shares": {"O": 0.94, "Si": 0.0, "Hf": 0.04, "Al": 0.01, "Sn": 0.01}, "lowest_empty_state_shares": {"O": 0.54, "Si": 0.03, "Hf": 0.05, "Al": 0.02, "Sn": 0.36}, "threshold_shift_V": -0.074, "largest_force_left_eV_per_angstrom": 0.058, "dopants": {"Al": {"effective_coordination_number": 4.34, "oxygen_bond_angstrom": 1.806, "share_of_its_oxygens_on_Si": 0.2, "share_of_its_oxygens_on_Hf": 0.6}, "Sn": {"effective_coordination_number": 4.49, "oxygen_bond_angstrom": 2.008, "share_of_its_oxygens_on_Si": 0.39, "share_of_its_oxygens_on_Hf": 0.5}}, "Si_O_Si_bridges": 43, "oxygens_on_one_Si": 10, "O_O_bonds": 0}, "structure_from_the_learned_potentials": {"cell_angstrom": [10.5, 10.5, 29.0], "elements": "O O O O O O O O O O Si O O Si O Si O Si Si Si O O Si O Si Si O O O O O O O O O Si Si Si Si O O O O Si Si Si Si O O O O O O Si O Si Si Si O Si Si O O O Si O O O O O O O O O Hf O O Hf O O O O Hf Hf O Hf Hf O O O O O O O Hf Hf Hf O O O Hf O O O O Hf O O O O O Hf Hf O O O O Hf O O O Hf Hf O O Hf Hf O O O Hf O Hf O O Hf Hf O Hf O Hf O O O O O O O O Al O Al O O O Al Sn O O O Sn O Sn O Al Sn", "tags": "1111110101100110011011001100011111101000000011001010110101000101010000002122121222221111211211111221122111122212122222112121221122222111112122111111111111111111111111", "positions_angstrom": [[3.08, 8.84, 14.2], [4.742, 6.712, 11.038], [0.407, 2.037, 11.221], [1.499, 0.366, 9.721], [9.593, 5.394, 11.289], [0.243, 5.476, 13.714], [4.453, 9.65, 6.776], [0.956, 10.424, 12.891], [8.537, 1.467, 6.327], [8.367, 7.403, 10.274], [3.22, 6.02, 11.315], [7.376, 3.233, 5.014], [0.946, 4.693, 7.016], [3.076, 3.063, 12.465], [6.044, 0.2, 10.666], [6.876, 3.673, 8.938], [5.668, 2.308, 6.539], [6.468, 10.305, 12.184], [1.65, 1.94, 10.174], [7.638, 4.477, 6.055], [7.484, 4.784, 9.943], [6.977, 2.134, 9.399], [7.037, 1.801, 5.8], [3.736, 7.984, 8.835], [8.254, 1.595, 14.213], [10.484, 10.288, 9.488], [4.227, 7.091, 6.428], [0.634, 2.072, 6.608], [2.06, 8.692, 6.91], [9.628, 9.84, 10.792], [8.153, 5.922, 13.564], [2.188, 7.185, 11.789], [7.037, 0.993, 13.21], [1.795, 2.463, 13.336], [0.031, 2.4, 16.129], [10.15, 5.696, 7.04], [8.836, 8.533, 11.346], [1.544, 3.213, 7.346], [5.978, 0.838, 9.187], [6.539, 0.26, 5.423], [0.088, 8.867, 8.742], [5.784, 6.479, 8.405], [7.687, 3.846, 7.553], [4.573, 2.698, 7.665], [4.718, 8.78, 14.023], [4.472, 6.65, 9.408], [0.469, 8.68, 7.16], [9.09, 5.178, 5.915], [3.172, 5.627, 9.684], [5.279, 3.87, 8.58], [5.102, 9.644, 12.715], [10.352, 9.984, 6.384], [2.992, 2.302, 11.013], [0.564, 1.51, 12.764], [9.738, 0.863, 8.515], [9.592, 6.022, 12.796], [5.798, 6.813, 6.798], [8.746, 5.827, 9.964], [4.536, 1.378, 8.621], [9.944, 0.983, 6.914], [3.575, 8.362, 7.246], [7.598, 9.14, 12.156], [6.461, 5.6, 5.969], [4.456, 2.697, 13.212], [6.073, 9.755, 6.639], [5.661, 4.723, 15.234], [9.519, 5.755, 8.533], [6.605, 8.215, 6.487], [3.15, 3.108, 7.005], [6.627, 10.364, 8.055], [1.504, 2.949, 8.933], [10.481, 7.232, 6.643], [4.651, 1.378, 22.168], [6.665, 8.049, 19.66], [1.149, 8.099, 23.558], [1.146, 9.352, 21.975], [9.576, 8.085, 19.123], [6.398, 5.514, 22.457], [5.315, 9.592, 15.281], [1.151, 6.627, 22.17], [6.397, 4.139, 23.928], [8.145, 9.354, 21.975], [9.898, 5.516, 22.458], [4.651, 2.847, 23.559], [1.176, 4.857, 18.288], [1.158, 3.697, 19.936], [9.441, 1.156, 17.214], [10.018, 5.292, 20.259], [8.148, 6.63, 22.168], [6.4, 0.068, 20.33], [2.874, 2.648, 20.554], [1.152, 4.101, 21.978], [5.085, 10.195, 18.185], [4.495, 2.122, 18.687], [2.809, 6.259, 18.304], [0.886, 9.366, 19.512], [5.422, 2.8, 14.918], [2.9, 1.699, 23.985], [2.898, 4.14, 23.936], [0.283, 10.371, 17.954], [8.306, 3.826, 19.774], [9.894, 1.701, 23.985], [2.9, 6.951, 23.986], [6.253, 5.287, 20.339], [6.638, 6.55, 16.538], [6.224, 6.342, 18.635], [2.863, 10.331, 19.996], [6.398, 9.391, 23.933], [8.149, 1.382, 22.159], [4.649, 6.629, 22.166], [1.592, 7.501, 19.343], [9.896, 0.265, 22.458], [4.622, 3.824, 19.921], [6.397, 6.948, 23.985], [9.898, 6.95, 23.984], [4.655, 9.354, 21.973], [4.646, 4.102, 21.977], [2.898, 0.265, 22.458], [0.987, 7.709, 14.776], [9.944, 2.72, 19.879], [1.148, 1.377, 22.175], [4.855, 9.157, 19.835], [4.65, 8.098, 23.557], [3.507, 2.054, 15.775], [2.899, 9.392, 23.927], [8.149, 2.849, 23.554], [6.456, 1.4, 18.507], [6.518, 2.818, 19.986], [8.149, 4.106, 21.972], [6.403, 1.698, 23.982], [8.148, 8.099, 23.559], [9.897, 4.142, 23.929], [6.401, 0.262, 22.457], [2.949, 5.192, 20.225], [4.669, 5.003, 18.217], [10.137, 6.289, 18.39], [8.2, 9.388, 19.837], [9.582, 5.666, 16.268], [1.149, 2.85, 23.562], [7.947, 10.49, 18.22], [2.9, 5.512, 22.462], [9.894, 9.392, 23.93], [9.884, 10.383, 20.428], [4.365, 7.447, 19.007], [1.813, 2.294, 18.285], [8.537, 0.675, 15.489], [9.865, 7.729, 12.418], [1.196, 6.972, 16.976], [9.616, 1.84, 13.39], [5.088, 6.414, 15.573], [3.064, 4.686, 12.225], [0.707, 5.953, 15.379], [5.877, 1.55, 16.441], [8.159, 5.469, 18.5], [7.547, 3.064, 14.669], [2.319, 8.163, 15.946], [4.241, 0.218, 16.456], [8.101, 2.583, 17.999], [3.662, 6.99, 16.411], [5.192, 7.253, 14.065], [1.41, 8.5, 13.03], [2.054, 4.775, 15.671], [1.826, 3.008, 16.399], [2.626, 9.667, 16.805], [2.997, 1.47, 19.282], [7.811, 5.243, 15.395]]}, "structure_after_r2SCAN": {"cell_angstrom": [10.5, 10.5, 29.0], "elements": "O O O O O O O O O O Si O O Si O Si O Si Si Si O O Si O Si Si O O O O O O O O O Si Si Si Si O O O O Si Si Si Si O O O O O O Si O Si Si Si O Si Si O O O Si O O O O O O O O O Hf O O Hf O O O O Hf Hf O Hf Hf O O O O O O O Hf Hf Hf O O O Hf O O O O Hf O O O O O Hf Hf O O O O Hf O O O Hf Hf O O Hf Hf O O O Hf O Hf O O Hf Hf O Hf O Hf O O O O O O O O Al O Al O O O Al Sn O O O Sn O Sn O Al Sn", "tags": "1111110101100110011011001100011111101000000011001010110101000101010000002122121222221111211211111221122111122212122222112121221122222111112122111111111111111111111111", "positions_angstrom": [[3.115, 8.645, 14.04], [4.674, 6.629, 11.005], [0.381, 1.946, 11.16], [1.511, 0.326, 9.645], [9.594, 5.366, 11.219], [0.27, 5.353, 13.577], [4.453, 9.65, 6.776], [1.062, 10.324, 12.768], [8.537, 1.467, 6.327], [8.327, 7.405, 10.267], [3.146, 5.936, 11.206], [7.376, 3.233, 5.014], [0.946, 4.693, 7.016], [3.027, 3.001, 12.38], [6.077, 0.23, 10.68], [6.876, 3.673, 8.938], [5.668, 2.308, 6.539], [6.456, 10.282, 12.194], [1.632, 1.885, 10.121], [7.638, 4.477, 6.055], [7.456, 4.8, 9.931], [6.984, 2.132, 9.377], [7.037, 1.801, 5.8], [3.736, 7.984, 8.835], [8.34, 1.455, 14.287], [10.477, 10.28, 9.48], [4.227, 7.091, 6.428], [0.634, 2.072, 6.608], [2.06, 8.692, 6.91], [9.634, 9.813, 10.784], [8.171, 5.808, 13.516], [2.095, 7.104, 11.62], [6.939, 0.956, 13.33], [1.755, 2.383, 13.276], [0.064, 2.262, 15.917], [10.15, 5.696, 7.04], [8.831, 8.515, 11.345], [1.544, 3.213, 7.346], [5.978, 0.838, 9.187], [6.539, 0.26, 5.423], [0.088, 8.867, 8.742], [5.784, 6.479, 8.405], [7.687, 3.846, 7.553], [4.573, 2.698, 7.665], [4.75, 8.553, 13.859], [4.449, 6.624, 9.374], [0.469, 8.68, 7.16], [9.09, 5.178, 5.915], [3.147, 5.588, 9.567], [5.279, 3.87, 8.58], [5.106, 9.52, 12.609], [10.352, 9.984, 6.384], [2.967, 2.218, 10.953], [0.562, 1.375, 12.686], [9.738, 0.863, 8.515], [9.587, 5.948, 12.735], [5.798, 6.813, 6.798], [8.72, 5.833, 9.941], [4.536, 1.378, 8.621], [9.944, 0.983, 6.914], [3.575, 8.362, 7.246], [7.64, 9.176, 12.184], [6.461, 5.6, 5.969], [4.436, 2.642, 13.037], [6.073, 9.755, 6.639], [5.672, 4.462, 15.02], [9.519, 5.755, 8.533], [6.605, 8.215, 6.487], [3.15, 3.108, 7.005], [6.627, 10.364, 8.055], [1.504, 2.949, 8.933], [10.481, 7.232, 6.643], [4.659, 1.081, 21.93], [6.684, 7.816, 19.388], [1.157, 7.802, 23.32], [1.154, 9.056, 21.736], [9.605, 7.88, 18.894], [6.406, 5.217, 22.219], [5.378, 9.29, 15.14], [1.159, 6.33, 21.932], [6.405, 3.843, 23.689], [8.153, 9.058, 21.737], [9.907, 5.219, 22.219], [4.659, 2.55, 23.321], [1.191, 4.648, 18.076], [1.169, 3.445, 19.666], [9.643, 1.17, 17.327], [10.012, 4.947, 20.03], [8.156, 6.333, 21.929], [6.409, -0.199, 20.102], [2.846, 2.356, 20.284], [1.16, 3.805, 21.74], [5.192, 9.914, 17.928], [4.496, 1.817, 18.45], [2.831, 6.001, 18.093], [0.912, 9.089, 19.366], [5.539, 2.538, 14.648], [2.909, 1.403, 23.747], [2.906, 3.844, 23.698], [0.437, 10.231, 17.862], [8.256, 3.623, 19.485], [9.902, 1.404, 23.747], [2.909, 6.654, 23.747], [6.289, 4.999, 20.085], [6.628, 6.305, 16.337], [6.201, 6.111, 18.418], [2.896, 10.069, 19.766], [6.406, 9.094, 23.695], [8.157, 1.086, 21.921], [4.657, 6.333, 21.928], [1.577, 7.206, 19.17], [9.904, -0.032, 22.22], [4.618, 3.522, 19.684], [6.406, 6.652, 23.746], [9.907, 6.654, 23.745], [4.663, 9.057, 21.734], [4.654, 3.805, 21.738], [2.906, -0.032, 22.219], [1.003, 7.568, 14.649], [9.947, 2.425, 19.26], [1.156, 1.081, 21.936], [4.876, 8.924, 19.591], [4.658, 7.802, 23.319], [3.57, 1.794, 15.485], [2.907, 9.095, 23.688], [8.157, 2.552, 23.316], [6.49, 1.176, 18.255], [6.512, 2.54, 19.783], [8.157, 3.81, 21.734], [6.411, 1.401, 23.744], [8.156, 7.802, 23.32], [9.905, 3.846, 23.691], [6.409, -0.035, 22.219], [2.949, 4.898, 19.995], [4.664, 4.732, 18.003], [10.172, 6.077, 18.193], [8.211, 9.158, 19.617], [9.634, 5.48, 16.12], [1.157, 2.554, 23.324], [8.098, 10.415, 18.107], [2.908, 5.216, 22.224], [9.902, 9.095, 23.692], [9.894, 10.139, 20.218], [4.364, 7.189, 18.822], [1.874, 2.113, 17.966], [8.634, 0.585, 15.566], [9.842, 7.672, 12.389], [1.242, 6.782, 16.802], [9.586, 1.569, 13.28], [5.099, 6.148, 15.336], [2.956, 4.612, 12.116], [0.746, 5.78, 15.235], [5.911, 1.327, 16.21], [8.166, 5.293, 18.289], [7.692, 2.972, 14.62], [2.37, 7.96, 15.793], [4.307, -0.007, 16.24], [7.966, 2.526, 17.711], [3.7, 6.763, 16.202], [5.186, 7.018, 13.838], [1.416, 8.391, 12.93], [2.109, 4.608, 15.485], [1.903, 2.779, 16.047], [2.695, 9.462, 16.631], [2.966, 1.191, 18.995], [7.851, 4.994, 15.302]]}, "run_times": ["melt and quench of 2 cells with the learned potential PET-MAD, 64 runs (166 atoms): 2,218 to 4,771 s each on 4 vCPUs (AMD EPYC, Intel Xeon).", "r²SCAN relaxation, 128 runs (166 atoms): 93 to 1,556 s each on 16 vCPUs (AMD EPYC, Intel Xeon).", "HSE06 single point, 4 runs (166 atoms): 420 to 564 s each on 16 vCPUs (AMD EPYC)."]}